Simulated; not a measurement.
{"material": "amorphous Ta₆₅Al₂₇Zr₈ oxide", "nominal_atomic_percent": {"Al": 8.46, "O": 68.65, "Ta": 20.38, "Zr": 2.51}, "how_its_cells_were_made": "The learned potential PET-MAD-S 1.6 cooled 6 melts of about 100 atoms (starting temperature 4100 to 4300 K) at 91 to 95 K/ps, with its pressure corrected to DFT's, to 45% of their starting temperature, and then to 300 K in a few ps. VASP, in r²SCAN+rVV10 without spin, then relaxed each glass's atoms and volume at 0 K. Springs kept the hot anions from pairing. So fast a quench leaves more disorder than a real glass has, and the composition may really crystallise or unmix.", "cell": "Number 1 of 6. One cell's values scatter about the glass's.", "atoms_in_the_cell": {"Al": 8, "O": 68, "Ta": 20, "Zr": 3}, "structure": {"method": "A learned potential's quench, last relaxed in r²SCAN+rVV10 by our DFT code.", "cubic_cell_side_angstrom": 11.149, "positions_angstrom": {"Al": [[4.44, 5.14, 3.24], [9.82, 10.36, 0.95], [10.14, 10.12, 3.79], [6.94, 4.69, 1.94], [2.47, 3.41, 4.81], [7.4, 6.83, 8.01], [5.18, 9.96, 7.06], [9.09, 8.64, 6.4]], "O": [[5.25, 5.68, 1.73], [1.93, 4.98, 5.55], [6.25, 1.73, 11.13], [1.11, 2.6, 1.98], [4.22, 9.0, 8.29], [4.89, 5.72, 10.04], [2.4, 0.15, 2.04], [9.02, 9.54, 10.65], [2.74, 8.2, 1.08], [7.35, 2.9, 1.7], [10.35, 0.68, 3.85], [3.63, 3.62, 8.57], [9.11, 9.2, 4.79], [11.02, 0.06, 9.58], [10.87, 7.33, 9.63], [9.9, 6.64, 4.25], [4.88, 1.36, 8.76], [6.6, 3.89, 9.25], [5.23, 8.21, 0.45], [7.55, 5.78, 5.51], [2.38, 2.87, 6.59], [0.34, 4.58, 8.64], [10.93, 0.6, 1.21], [1.13, 2.41, 4.41], [4.1, 2.57, 4.88], [9.59, 9.57, 7.79], [8.22, 5.38, 2.95], [1.2, 6.57, 7.25], [9.47, 2.63, 10.93], [5.84, 4.04, 3.48], [7.51, 4.85, 0.26], [1.35, 9.2, 8.88], [1.55, 1.92, 10.28], [7.07, 7.68, 9.47], [5.1, 8.74, 5.82], [5.24, 10.95, 1.78], [0.24, 9.26, 0.26], [2.6, 0.6, 7.79], [6.84, 7.81, 3.85], [0.29, 4.2, 0.44], [6.53, 10.4, 10.71], [10.25, 4.89, 6.13], [1.44, 7.57, 4.41], [4.66, 6.16, 4.63], [0.4, 6.55, 1.46], [2.71, 5.56, 1.01], [7.88, 1.7, 9.16], [2.55, 7.12, 9.99], [8.27, 0.12, 1.5], [9.64, 9.28, 2.33], [5.55, 3.24, 6.77], [7.87, 7.65, 1.19], [10.3, 7.37, 6.6], [2.44, 8.85, 6.41], [2.9, 4.29, 3.21], [4.78, 0.35, 6.25], [7.93, 3.2, 5.0], [6.61, 10.48, 7.91], [3.55, 6.12, 7.78], [3.64, 9.18, 3.3], [5.97, 6.09, 7.32], [7.52, 8.0, 6.73], [3.31, 10.46, 10.79], [0.71, 9.83, 3.61], [8.72, 5.8, 8.4], [6.45, 1.28, 3.71], [2.28, 0.15, 4.7], [0.31, 4.94, 3.59]], "Ta": [[7.06, 8.62, 10.99], [2.32, 9.41, 4.58], [2.75, 7.91, 8.06], [8.86, 4.84, 4.77], [1.25, 4.69, 2.0], [0.46, 6.27, 5.21], [3.6, 10.06, 1.48], [6.01, 7.2, 5.39], [10.51, 9.46, 9.35], [0.15, 2.27, 0.28], [5.21, 4.66, 8.36], [1.12, 7.63, 0.17], [1.0, 0.94, 3.35], [4.14, 6.61, 0.3], [7.65, 3.11, 10.75], [6.03, 2.73, 4.83], [6.73, 1.0, 1.8], [3.92, 1.79, 7.09], [10.52, 6.09, 8.15], [6.47, 0.55, 9.3]], "Zr": [[8.63, 7.64, 3.05], [2.08, 4.62, 7.6], [1.98, 0.08, 9.52]]}}, "density": {"method": "The volume that VASP's r²SCAN+rVV10 gave after the learned potential's quench.", "known_error": "It was 4% from the measured density (root mean square) in 45 oxide glasses and dense films.", "g_per_cm3": 6.23}, "thermal_conductivity": {"method": "Calculated by the harmonic theory of Allen and Feldman, in r²SCAN+rVV10 without spin, by our plane-wave PAW DFT code. That relaxed the cell's atoms again at its volume, to 0.003 eV/Å, and found its force constants by perturbation theory, at 500 eV and Γ. They were interpolated to 4×4×4 wavevectors, with the long-ranged forces of the Born charges. A mode's diffusivity sums its couplings to the others by the heat flux, and we gave that sum's delta function a Gaussian's standard deviation of 1.2 meV, which is four spacings of the lower half of the modes. The modes have Bose–Einstein statistics, and the structure is frozen at every temperature. Anharmonicity, the long free paths of sound waves, any electrons' heat and a film's interfaces are left out.", "known_error": "It usually reads low, and it failed its check on films. For about 55 bulk oxide glasses at room temperature, it gave a median 0.8 of the measured value, and 0.65 to 1.1 for eight in ten. About a quarter of those were measured as diffusivities, which we multiplied by our own heat capacities. For 19 oxide and nitride films the median was 0.8 too, but that range was 0.5 to 1.6, and it predicted the changes between one laboratory's films no better than assuming none. In–Zn and In–Ga–Zn oxides read 0.45 to 0.75, and no oxide of Hf or Zr could be checked. Other temperatures are nearly unchecked, and the cold values can be much lower still, as Si₃N₄'s was at 100 K.", "at_300_k_w_per_m_k": 0.661, "along_x_y_and_z_at_300_k_w_per_m_k": [0.677, 0.648, 0.656], "by_temperature_w_per_m_k": {"100 K": 0.33, "150 K": 0.454, "200 K": 0.543, "250 K": 0.61, "300 K": 0.661, "400 K": 0.728, "500 K": 0.768, "600 K": 0.793}}, "dielectric_response": {"method": "Perturbation theory in r²SCAN+rVV10 by our DFT code, on a shifted 2×2×2 mesh, with the ions' part from the harmonic modes at Γ. One soft mode can dominate that part in a cell.", "known_error": "These weren't themselves checked against measurements. In 356 oxide cells both constants were a median 2% above those of a method in VASP, whose static constant erred by about 25% against measured oxides. That one was 1.6 to 1.8 times too high for five of nine films with much La or Zr, and only 0.4 to 0.6 of the four highest measured constants, those of Nb₂O₅, SrTa₂O₆, LaLuO₃ and a bismuth borate.", "electronic_dielectric_constant": 3.73, "static_dielectric_constant": 14.6, "mean_born_charges_e": {"Al": 3.11, "O": -2.23, "Ta": 5.62, "Zr": 4.87}}, "run_times": ["r²SCAN+rVV10 relaxation, perturbation theory with a field and Allen–Feldman sums in our DFT code (99 atoms): 509 s on 16 vCPUs (AMD EPYC)."]}